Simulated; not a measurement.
{"series": "Core levels of the products of the adsorption of the hydrides of Si, P, S and Cl on bare AlN(10-10)", "what_changes": "the element", "about": "These values are gathered from the members' own records, and the series may have further members that aren't given here. A pair of members is compared in the methods that have both. The methods disagree on it if two put it in opposite orders, each by more than any stated margin, and it's otherwise too close to tell if one is within that margin. Signs are counted likewise. A percentage is null where the mean size is within the margin. Agreement between methods doesn't show that they're right.", "quantities": [{"quantity": "shift of the named atom's line from the free molecule's, in eV", "methods_and_checks": ["Plane-wave PAW DFT in VASP 6.6.1, as the difference of total energies with and without a core hole, corrected on a surface for the hole's periodic images. Each functional takes the same structure, which r²SCAN+rVV10 in our DFT code relaxed, mostly from a learned potential's proposal. Each element's binding energies are tied to one measured line, so the functionals' agreement on their size shows little, and it's their changes between members that test them. The runs have a frozen core, and on our test molecules r²SCAN's 2p shifts of Al, Si, P and S were on average 6 to 7% larger than all-electron PySCF's, by up to 0.6 eV, and some metals' were off by as large a share or more. A small shift whose initial- and final-state parts nearly cancel can be off by a larger one. A member with unlike atoms of an element gives the sort that its note names. Unless the quantity names an element, that atom can be of another element from one member to the next, as the one that binds comes first. Outside metals each face has its own zero, its vacuum level, so a change of binding energy between faces includes that of their potentials, and spectra wouldn't show it as it stands. Members can differ in their site and coverage, and their own records have the known errors."], "members": [{"member": "SiH4", "note": "2p3/2 of Si in SiH3, bonded to 3 H, and to N of the surface; counted from free SiH4's Si bonded to 4 H; its sort is unchecked against measurements", "r²SCAN": -0.8, "HSE06": -0.77, "PBEsol": -0.88}, {"member": "H2S", "note": "2p3/2 of S in SH, bonded to H, and to Al of the surface; counted from free H2S's S bonded to 2 H; its sort is unchecked against measurements", "r²SCAN": -3.52, "HSE06": -3.55, "PBEsol": -3.44}, {"member": "HCl", "note": "2p3/2 of Cl, bonded to Al of the surface; counted from free HCl's Cl bonded to H; its sort is unchecked against measurements", "r²SCAN": -4.02, "HSE06": -4.07, "PBEsol": -3.96}], "agreement": {"margin": 0.1, "all methods": {"on_each_member's_sign": {"agree": 3, "disagree": 0}, "on_each_pair's_order": {"agree": 3, "disagree": 0}}, "HSE06 against r²SCAN": {"on_each_member's_sign": {"agree": 3, "disagree": 0}, "on_each_pair's_order": {"agree": 3, "disagree": 0}, "mean_difference": -0.0167, "mean_absolute_difference_as_percent_of_the_mean_size": 1.3, "mean_absolute_difference_in_changes_between_members_as_percent_of_their_mean_size": 2.5}, "PBEsol against r²SCAN": {"on_each_member's_sign": {"agree": 3, "disagree": 0}, "on_each_pair's_order": {"agree": 3, "disagree": 0}, "mean_difference": 0.02, "mean_absolute_difference_as_percent_of_the_mean_size": 2.6, "mean_absolute_difference_in_changes_between_members_as_percent_of_their_mean_size": 5.0}}}, {"quantity": "shift from the substrate's own line, of a surface atom that the species has changed, in eV", "methods_and_checks": ["Plane-wave PAW DFT in VASP 6.6.1, as the difference of total energies with and without a core hole, corrected on a surface for the hole's periodic images. Each functional takes the same structure, which r²SCAN+rVV10 in our DFT code relaxed, mostly from a learned potential's proposal. Each element's binding energies are tied to one measured line, so the functionals' agreement on their size shows little, and it's their changes between members that test them. The runs have a frozen core, and on our test molecules r²SCAN's 2p shifts of Al, Si, P and S were on average 6 to 7% larger than all-electron PySCF's, by up to 0.6 eV, and some metals' were off by as large a share or more. A small shift whose initial- and final-state parts nearly cancel can be off by a larger one. A member with unlike atoms of an element gives the sort that its note names. Unless the quantity names an element, that atom can be of another element from one member to the next, as the one that binds comes first. Outside metals each face has its own zero, its vacuum level, so a change of binding energy between faces includes that of their potentials, and spectra wouldn't show it as it stands. Members can differ in their site and coverage, and their own records have the known errors."], "members": [{"member": "SiH4", "note": "1s of surface N bonded to 3 Al, and to Si of the species; its sort is unchecked against measurements", "r²SCAN": 1.03, "HSE06": 1.02, "PBEsol": 0.95}, {"member": "H2S", "note": "2p3/2 of surface Al bonded to 3 N, and to S of the species; its sort is unchecked against measurements", "r²SCAN": 0.52, "HSE06": 0.55, "PBEsol": 0.49}, {"member": "HCl", "note": "2p3/2 of surface Al bonded to 3 N, and to Cl of the species; its sort is unchecked against measurements", "r²SCAN": 0.8, "HSE06": 0.83, "PBEsol": 0.75}], "agreement": {"margin": 0.1, "all methods": {"on_each_member's_sign": {"agree": 3, "disagree": 0}, "on_each_pair's_order": {"agree": 3, "disagree": 0}}, "HSE06 against r²SCAN": {"on_each_member's_sign": {"agree": 3, "disagree": 0}, "on_each_pair's_order": {"agree": 3, "disagree": 0}, "mean_difference": 0.0167, "mean_absolute_difference_as_percent_of_the_mean_size": 3.0, "mean_absolute_difference_in_changes_between_members_as_percent_of_their_mean_size": 7.8}, "PBEsol against r²SCAN": {"on_each_member's_sign": {"agree": 3, "disagree": 0}, "on_each_pair's_order": {"agree": 3, "disagree": 0}, "mean_difference": -0.0533, "mean_absolute_difference_as_percent_of_the_mean_size": 6.8, "mean_absolute_difference_in_changes_between_members_as_percent_of_their_mean_size": 9.8}}}]}